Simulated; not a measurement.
{"property": "XPS core-level shifts at a defect", "host": "cubic BN", "formula": "BN", "space_group": "F-43m", "defect": "C on a site of N", "symbol": "C_N(+1)", "charge": 1, "series": ["Core-level shifts of the host's atoms around a guest on a site of N in cubic BN"], "method": "Every value is calculated by DFT, and not measured, in the plane-wave PAW program VASP 6.6.1. The cell has 216 sites, on a lattice from r²SCAN in our DFT code, with one mean-value k-point, a cutoff of 410 eV and the PAW files B_GW, C and N. The start is the lowest state of this charge in an earlier search of many sites, shapes and spins, in r²SCAN and HSE06. Its relaxation is in the meta-GGA r²SCAN, as a closed shell. That state's bonds, charges and core levels are used to choose at most three atoms, within 5.5 Å of the defect. On that structure, r²SCAN, the screened hybrid HSE06 and the GGA PBEsol give each one's binding energy as the difference of two total energies (ΔSCF), without and with a whole core hole. Its electron leaves the cell, the valence electrons relax, and the atoms and the other core electrons are held. The hole has no spin, and there is no spin–orbit coupling. Such an energy holds a constant of the PAW file, so only its shift is given, from a reference in the same supercell. Our own code aligns each cell with the perfect one by its far atoms' core levels, and takes out the potential of a charged defect's images, as Kumagai and Oba's point charges (Phys. Rev. B 89, 195205) in the crystal's calculated static permittivity. Bader charges are from critic2, with the smooth valence density summed in the whole density's basins, so they can differ from all-electron ones. The warm-ups start from neutral atoms' density, which in a charged cell draws a harmless warning from VASP's mixer (BRMIX).", "definitions": "A positive shift is to a higher binding energy. It's that between two peaks of one sample, with one Fermi level, in the limit of few defects. A defect that moves the Fermi level also moves all the peaks together, which isn't counted. A charged defect's own potential is counted, with no screening by free carriers or by a nearby defect of the other sign. The initial-state part is from the Kohn–Sham core level in the ground state, and the screening part is the rest, which is negative where the electrons screen the hole better than at the reference. The final state is the one that an SCF with a closed shell reached, and there are no satellites, widths or intensities. Few atoms lie beside a dilute defect, so a shift doesn't show that its peak could be seen. A small v is a vacancy.", "lab_check": "This method missed its lab check, whose mark was a mean miss of 25%. On 36 shifts of a host's atom with one or two known bonds changed, r²SCAN's mean miss was 0.63 eV, or 56% of the measured shifts' mean size (59% in HSE06 and 52% in PBEsol). Of the 34 that were measured at 0.3 eV or more, it gave 33 the right sign and 1 almost no shift, but it gave the smaller shift of Si–H in silicon the wrong sign. All are lines of O, C, Si, Ge or As, so no metal's line was checked, and none was measured at a lone defect in a bulk crystal. They are of the same bond at a surface, at an interface or in a film, where its strain, screening and charge differ. Our shift was too large in 13 of the 14 where our defect was charged (mostly O–H), and too small in 15 of the 22 where it was neutral. On 6 shifts between two forms of a guest, mostly in heavily doped or implanted samples, r²SCAN's mean miss was 2.55 eV (89%), with every sign right. Most of that miss is from two shifts in SiO₂ between forms of opposite charge, which it made about 2.5 times too large.", "known_error": "In our tests in r²SCAN, a cell about twice as large moved 35 shifts at 16 charged defects by a mean 0.02 eV (1.5% of their mean size) and at most 0.08, and 12 shifts at 6 neutral ones by a mean 0.04 eV (6%) and at most 0.15, at a deep defect in silicon. A cutoff of 600 eV with harder PAW files for the light elements moved 20 shifts by a mean 0.01 eV (0.7%). Like atoms' core levels in the perfect cells differ by up to 0.04 eV, and mostly by under 0.01, so a shift of under 0.1 eV means little. Searching 61 defects again, with three times the random moves, found a lower state at 7 of their 183 stable charges (4%).", "notes": ["In our test on one pair of gas molecules, the frozen core of this PAW file for B made the B 1s shift 7% larger than all-electron ΔSCF's in PySCF."], "lines": [{"line": "C 1s", "atom": "C1", "which": "the defect's own C", "neighbours_in_r²SCAN": "4 B at 1.55 to 1.85 Å", "Bader_charge_in_r²SCAN_e": -1.9, "against": "the line of C_N(-1) in the same crystal", "no_value": {"r²SCAN": "With the core hole, holes spilt into the valence band."}}, {"line": "B 1s", "atom": "B5", "which": "the B whose bonds the defect changes most, or one of several such, which is on or near a site of its own, 1.8 Å from the nearest part of the defect", "neighbours_in_r²SCAN": "3 N at 1.51 Å and 1 C at 1.85 Å", "Bader_charge_in_r²SCAN_e": 2.06, "against": "the line of B in the perfect crystal", "no_value": {"r²SCAN": "With the core hole, the far atoms feel about half of the usual charge or less, by a rough test of ours. So unless a filled defect level is only polarised, the valence band may have given the defect much of an electron, leaving a hole spread over the cell, whose energy this cell can't give."}}, {"line": "N 1s", "atom": "N15", "which": "of the N at and around the defect, the one with the largest initial-state shift, which is on or near a site of its own, 2.6 Å from the nearest part of the defect", "neighbours_in_r²SCAN": "4 B at 1.51 to 1.62 Å", "Bader_charge_in_r²SCAN_e": -2.14, "against": "the line of N in the perfect crystal", "note": "With the hole the far atoms feel only part of the charge that they do of a hole in the perfect crystal (61% in r²SCAN, 64% in HSE06 and 59% in PBEsol). So some charge may have fallen towards that hole, or another final state may lie close by, and this shift is less sure.", "shift_eV": {"r²SCAN": 0.69, "HSE06": 0.86, "PBEsol": 0.64}, "agreement_between_methods": "The three methods agree on the sign. They span 0.22 eV, or 30% of their mean size.", "parts_in_r²SCAN_eV": {"initial_state": 1.04, "screening": -0.35}, "alignment_and_images_included_in_r²SCAN_eV": 0.42, "reference_sites_in_r²SCAN": [{"neighbours": "4 B at 1.56 Å", "Bader_charge_e": -2.19}]}], "structure_in_r²SCAN": {"shape": "One C lies on a 4-fold site of N, with 4 B at 1.55 to 1.85 Å.", "largest_force_eV_per_Å": 0.02, "triplet_above_the_closed_shell_at_this_structure_and_k_point_eV": 0.37, "nearest_and_most_shifted_atoms": {"columns": "atom, x, y and z (Å from the defect's middle), Bader charge (e), and initial-state shift (eV; B 1s, C 1s and N 1s) from its own site in the perfect crystal, or for one of the defect's own atoms from its reference", "rows": ["C1 0.000 0.000 0.000 -1.90 +3.88", "B2 0.825 0.825 -1.019 +2.11 -0.34", "B3 -1.033 0.820 0.822 +2.11 -0.27", "B4 0.820 -1.033 0.822 +2.11 -0.27", "B5 -1.071 -1.071 -1.061 +2.06 +0.96", "N6 1.736 -0.070 1.738 -2.10 +0.77", "N7 -0.070 1.736 1.738 -2.10 +0.77", "N8 1.740 1.740 -0.069 -2.11 +0.68", "N9 1.740 -0.077 -1.899 -2.19 +0.41", "N10 -0.077 1.740 -1.899 -2.19 +0.40", "N11 1.740 -1.903 -0.074 -2.19 +0.44", "N12 -1.904 1.740 -0.074 -2.19 +0.44", "N13 -1.903 -0.078 1.741 -2.19 +0.42", "N14 -0.078 -1.903 1.741 -2.19 +0.42", "N15 -1.871 -0.073 -1.867 -2.14 +1.04", "N16 -0.073 -1.871 -1.867 -2.14 +1.04", "N17 -1.875 -1.875 -0.073 -2.15 +0.98", "B18 -2.808 -1.001 -2.803 +2.19 +0.78", "B19 -1.001 -2.808 -2.803 +2.19 +0.78"]}, "references": {"C_N(-1)": "One C lies on a 4-fold site of N, with 4 B at 1.55 Å."}, "primitive_cell_Å": ["1.8049 -1.8049 0.0000", "-1.8049 0.0000 -1.8049", "1.8049 1.8049 0.0000"], "supercell_matrix": [[-3, 0, 3], [-3, 0, -3], [-3, -6, -3]], "nearest_image_Å": 10.8}, "run_times": ["r²SCAN relaxation in VASP, with core levels and a triplet's single point, 2 runs (216 atoms): 318 to 1,053 s each on 16 vCPUs (AMD EPYC).", "r²SCAN relaxation of the perfect cell in VASP, with core levels (216 atoms): 154 s on 16 vCPUs (AMD EPYC).", "r²SCAN single point in VASP, and its Bader charges in critic2, 3 runs (216 atoms): 117 to 168 s each on 16 vCPUs (AMD EPYC, Intel Xeon).", "r²SCAN single points without a core hole and with each, in VASP, from a semilocal warm-up, 4 runs (216 atoms): 161 to 410 s each on 16 vCPUs (AMD EPYC).", "HSE06 single point without a core hole, in VASP, from a semilocal warm-up, 2 runs (216 atoms): 478 to 555 s each on 16 vCPUs (AMD EPYC, Intel Xeon).", "HSE06 single point with a core hole, in VASP, from a semilocal warm-up, 2 runs (216 atoms): 319 to 404 s each on 16 vCPUs (AMD EPYC, Intel Xeon).", "PBEsol single points without a core hole and with each, in VASP, from a semilocal warm-up, 2 runs (216 atoms): 101 to 231 s each on 16 vCPUs (AMD EPYC).", "PBEsol single point without a core hole, in VASP, from a semilocal warm-up (216 atoms): 150 s on 16 vCPUs (AMD EPYC)."]}